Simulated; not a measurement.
{"formula": "Ba2ScSnO6", "space_group": "Fm-3m", "property": "band gap", "method": {"name": "HSE06, without phonons or spin–orbit coupling", "program": "dft", "known_error": "In our tests HSE06 and r²SCAN disagreed on which magnets are half-metals, as on Co₂MnSi and Co₂FeSi, and we have no test of one spin's gap against measurement."}, "notes": ["HSE06 exaggerates a metal's splitting of the spins, and can make a half-metal of one that really has no such gap, or no moments.", "The calculation keeps the crystal's symmetry, so it could miss a gap that needs orbitals or charges to order, or atoms to pair.", "The remaining notes are on the crystal's structure and ground state.", "r²SCAN can give a metal moments that are too large, or that the real one lacks, and can choose the wrong order."], "caution": "The crystal's structure or ground state is in some doubt; see the notes after the results.", "structure": {"cell": {"a": 8.316}, "sites": [["Ba", "8c", 0.25, 0.25, 0.25], ["Sc", "4a", 0, 0, 0], ["Sn", "4b", 0.5, 0.5, 0.5], ["O", "24e", 0.2522, 0, 0]], "relaxed_in": "r²SCAN", "starting_structure": "a calculated one from the Alexandria database"}, "values": {"band_gap_eV": 0.0, "gap_of_one_spin_eV": 6.55, "sizes_of_the_largest_moments_within_atomic_spheres_μB": {"O": 0.18}}, "ground_state": {"method": "r²SCAN", "program": "dft", "energy_above_hull_meV_per_atom": 24, "band_gap_eV": 0.0, "band_gap_with_spin_orbit_eV": 0.0, "magnetic_order": "ferromagnetic"}, "notes_on_the_results": {"notes": ["It is a half-metal in HSE06: the majority spin has a gap of 6.55 eV, with the Fermi level about 0.5 eV above the gap's lower edge.", "In r²SCAN it is a half-metal too.", "The remaining notes are on the crystal's structure and ground state.", "The crystal's carriers and moments are those of holes in its anions' p bands. A functional without exact exchange spreads such holes too far, and so can a hybrid on the same symmetric structure. A real crystal would probably trap them, on single anions or in bonds between two, and not be a magnetic metal."]}, "run_times": {"this_property": ["HSE06 single point with band energies (10 atoms, 5×5×5 k-mesh, bands at 7 k-points, spin-polarised): 31 s on 16 vCPUs (AMD EPYC)."]}}